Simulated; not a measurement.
{"stack_from_the_bottom_up": "NiAl(110) | about 3 F atoms per nm² | NiAl(110)", "subject": "The electrical resistance and the adhesion of a join that holds foreign atoms, such as an etch, a precursor or the air leaves, as at the floor of a via in a chip's wiring.", "series": ["Conductors on both sides of about 3 F atoms per nm² (what changes is the conductor)", "F between two crystals of NiAl(110) (what changes is its amount)", "About 3 foreign atoms per nm² between two crystals of NiAl(110) (what changes is their element)"], "method": {"structure": "Plane-wave PAW r²SCAN in our DFT code, at 0 K, with a smooth cutoff centred on 570 eV and no spin–orbit coupling. The slab has 98 atoms and 58 Å², with vacuum beyond it and a dipole correction. Its crystals share one plane lattice, at which each bulk was relaxed along the normal. Each lead's outer planes keep that bulk's spacing, and the upper ones move as one block. The rest was relaxed with 12 k-points in the plane and 0.2 eV of Gaussian smearing, without spin.", "search": "The learned potentials PET-MAD-XS and PET-MAD proposed forms, in 1,530 relaxations and short anneals. Those varied each crystal's translation and twin, the foreign atoms' places, those of a compound's unlike atoms, and the number of each lead's atoms at its face (by whole formula units), which come from or go to its bulk. 2 of 4 independent searches ended within 0.01 J/m² of PET-MAD's lowest. r²SCAN relaxed 14 forms, and the lowest that kept both leads' crystals whole is given. The faces, their orientation and the repeat were chosen, and the foreign atoms were kept at the join and from forming a gas's molecules, so their loss wasn't tried.", "resistance": "Landauer transmission at zero bias between two semi-infinite perfect crystals, from plane-wave PAW DFT in our DFT code, in r²SCAN, PBEsol and LAK (the meta-GGA of Lebeda, Aschebrock and Kümmel), all on one structure. The junction's potential comes from a slab of 198 atoms, with about 15 Å or more of each crystal, k-points that span 38 Å or more, a Gaussian smearing of 0.1 eV and no search for lower electronic states. Each crystal's potential comes from a bulk run of its own. The plane waves fade out smoothly around 570 eV in r²SCAN, 510 eV in PBEsol and 570 eV in LAK. The conductance per area, G, is averaged over the electrons' energies at 300 K, with the atoms at rest, and is summed over 86 inequivalent k-points in r²SCAN, on a fixed mesh of 14×12. With G₁ and G₂ the perfect crystals' ballistic conductances, the specific resistance is 1/G − (1/G₁ + 1/G₂)/2, a formula that takes the arriving electrons' directions to be randomised. 1 fΩ m² is 10⁻¹⁵ Ω m².", "adhesion": "The work of separation is the least that was found for a cut at the join, with the foreign atoms free to take any place on either face, so a fast crack may need more. The leads' atoms only relax after each such move, though that can rebuild a face. None comes from or goes to the bulk on parting, so the faces keep any vacancies of the join. The potentials relaxed 693 partings, and r²SCAN their best 6. Those came from two independent searches, whose works agreed within 0.01 J/m². They tried other places for the foreign atoms only in cuts that ran among them or within about a plane of the nearest, though then from any depth, and only relaxed the other cuts. Each half keeps the stack's plane lattice, and was shaken and relaxed by r²SCAN, with no other search for reconstructions. The energies are single points with 30 k-points and 0.15 eV of smearing, extrapolated to none, each with a search for lower electronic states, which tries other magnetic orders in r²SCAN only. PBEsol and RPBE use r²SCAN's structures, scaled evenly to their own mean volume of the two leads."}, "checks_and_errors": {"resistance": "This method missed its lab check. On sharp joins of 27 pairs of elemental metals, the main method differed from the resistances measured in cold, mostly sputtered multilayers by a factor of 1.8 on average, with 16 too high, and several off by over threefold. A magnet counted by a quarter of the sum of its two spins' resistances. Without the 4 pairs that mix most in those samples the mean factor was 1.6. Where two pairs' measurements differ by over 75%, it ordered them rightly 83% of the time. Through a layer of h-BN it was many orders of magnitude under the one measurement, whose transferred sheet may not have been in clean contact. We found no usable measurement for a conducting liner, a residue or a compound's join. As a second code, SIESTA with TBtrans repeated 88 of our smaller junctions in PBEsol, on the same structures and by the same formula. Of those, 53 had a liner or residue, and 81 were drawn at random. It gave no result on 2 more. It hadn't finished 2 more. Our DFT code's whole resistance differed from SIESTA's by a median 1.9%, and by at most 17%.", "adhesion": "Works of adhesion missed our lab check, on 12 similar pairs, nearly all with Cu. Clean cells at 0 K differed from the measurements, most of which were made hot, by 99% of their size on average (10 too high).", "our_tests_of_these_stacks": "In 12 stacks, longer leads with refined k-points moved the resistance by under 4%, but by 9% through graphene. In eight, denser k-points moved the work by under 1%. The structure is far less sure. Nearly tied forms have differed twofold in resistance. In ten such joins a repeat of 1.6 to 2 times the area, with nearly the same amount, changed the resistance by a median 11% and by up to 33%. It changed the work by a median 11% and by up to 43%, except that the weakest join's doubled. Those changes include any misses of the searches. In 12 drawn at random, a search of twice the effort from another seed ended over 0.01 J/m² lower twice and higher twice, by up to 0.09 J/m² (about 4% of a typical work). ", "limits": "A join with foreign atoms is in the lowest form that was found with the conductors' faces free to rearrange, and not as a process would leave it. Leads of one conductor are aligned or twinned, so their clean join has no ordinary grain boundary and little or no resistance, whereas two conductors' has its own. The repeat is too small for wide islands. Semilocal functionals can make an oxide or a halide conduct too well."}, "layers_in_r²SCAN": {"lower NiAl": {"crystal": "CsCl type", "surface_cells": 5, "principal_strains_in_the_plane_percent": [0.0, 0.0], "strain_along_the_normal_percent": 0.0}, "F": {"atoms": {"F": 2}, "atoms_per_nm2": 3.4, "range_of_their_heights_A": 1.12}, "upper NiAl": {"crystal": "CsCl type", "surface_cells": 5, "principal_strains_in_the_plane_percent": [0.0, 0.0], "strain_along_the_normal_percent": 0.0, "least_angle_between_its_closest_rows_and_those_of_the_crystal_below_deg": 0}, "the_conductor's_atoms_at_the_join_beyond_two_perfect_faces": -4}, "resistance": {"by_method": {"r²SCAN": {"specific_resistance_fOhm_m2": 0.772, "conductance_per_fOhm_m2": 0.5728, "perfect_crystal's_ballistic_conductance_per_fOhm_m2": 1.03, "percent_of_channels_reflected": 44.2, "change_in_the_resistance_on_every_other_k_point_percent": 1.0}, "PBEsol": {"specific_resistance_fOhm_m2": 0.734, "conductance_per_fOhm_m2": 0.5871, "perfect_crystal's_ballistic_conductance_per_fOhm_m2": 1.03, "percent_of_channels_reflected": 43.1, "change_in_the_resistance_on_every_other_k_point_percent": 1.5}, "LAK": {"specific_resistance_fOhm_m2": 0.82, "conductance_per_fOhm_m2": 0.5567, "perfect_crystal's_ballistic_conductance_per_fOhm_m2": 1.02, "percent_of_channels_reflected": 45.7, "change_in_the_resistance_on_every_other_k_point_percent": 1.1}}, "range_across_methods_as_percent_of_their_mean": 11.2, "what_it_adds_to_a_via_of_10_by_10_nm_in_r²SCAN_ohm": 7.72}, "adhesion": {"the weakest cut": {"work_of_separation_J_m2": {"r²SCAN": 2.98, "PBEsol": 3.1, "RPBE": 2.27}, "F_atoms_on_each_half": {"lower": 0, "upper": 2}, "outer_layers_of_each_relaxed_half_ending_at_its_face": {"lower": "5 Al + 5 Ni / 5 Al + 5 Ni / 5 Al + 4 Ni", "upper": "5 Al + 5 Ni / 4 Ni + 3 Al / 2 F"}, "work_functions_of_the_parted_faces_in_r²SCAN_eV": {"lower half": 4.79, "upper half": 5.17}}}, "the_last_work_in_two_codes_by_r²SCAN_on_the_relaxation's_k_points_J_m2": {"VASP": 2.98, "our DFT code": 2.97}, "other_low_forms": [{"r²SCAN_energy_over_the_given_form_J_m2": 0.024, "r²SCAN_specific_resistance_fOhm_m2": 0.815}, {"r²SCAN_energy_over_the_given_form_J_m2": 0.032, "r²SCAN_specific_resistance_fOhm_m2": 0.748}], "with_copper_for_comparison": {"Cu(111) | about 3 F atoms per nm² | Cu(111)": {"specific_resistance_fOhm_m2": {"r²SCAN": 0.25, "PBEsol": 0.247, "LAK": 0.255}, "work_of_separation_J_m2": {"r²SCAN": 2.35, "PBEsol": 2.46, "RPBE": 1.5}, "notes": ["On parting, 1 Cu of the leads moved by over 1 Å (up to 2.6), and the work includes whatever that rebuilding gains."]}}, "bonds_and_charges_in_r²SCAN": {"F": {"its_atoms": {"F": {"atoms": 2, "mean_bader_charge_e": -1.03}}, "their_neighbours": {"F-F": {"shortest_A": 2.34}, "F-Al": {"shortest_A": 1.88, "within_2.14_A": {"for_each_atom": 3.0, "mean_A": 1.96}}, "F-Ni": {"shortest_A": 3.1}}, "the_leads'_atoms_within_its_range_of_heights": {"Al": {"atoms": 4, "mean_bader_charge_e": 1.93}, "Ni": {"atoms": 3, "mean_bader_charge_e": -1.37}}, "the_leads'_atoms_that_it_touches_beyond_that_range": {"Al": {"atoms": 2, "mean_bader_charge_e": 1.96}}}, "the leads' deeper relaxed planes": {"lower NiAl": {"Al": {"atoms": 9, "mean_bader_charge_e": 1.92}, "Ni": {"atoms": 10, "mean_bader_charge_e": -1.92}}, "upper NiAl": {"Ni": {"atoms": 10, "mean_bader_charge_e": -1.87}, "Al": {"atoms": 10, "mean_bader_charge_e": 1.92}}}, "net_bader_charge_e_per_nm2": {"F": -3.6}}, "notes": ["From the bottom up, the repeat's layers of atoms around the F are 5 Al + 5 Ni / 5 Al + 5 Ni / 4 Al + 4 Ni + 1 F / 1 F / 4 Al + 4 Ni / 5 Al + 5 Ni, with 2.0, 2.0, 1.1, 0.9 and 2.0 Å between their mean heights. The plane there that the fewest bonds between the leads' atoms cross has 84% as many as in the lower crystal, counting a bond as fading from 2.55 to 2.85 Å.", "On parting, 1 Al + 1 Ni of the leads moved by over 1 Å (up to 2.7), and the work includes whatever that rebuilding gains."], "structure": {"about": "The relaxed slab. Its first 20 atoms and its next 20 are perfect crystal, which the lower and the upper lead continue.", "cell_A": [[7.0148, 0.0, 0.0], [2.3382, 8.267, 0.0], [0.0, 0.0, 32.0]], "atoms_A": [["Al", 7.015, 2.48, 8.525], ["Al", 2.338, 5.787, 8.525], ["Al", 2.338, 0.827, 8.525], ["Al", 4.676, 4.133, 8.525], ["Al", 7.015, 7.44, 8.525], ["Ni", 4.676, 1.653, 8.525], ["Ni", 7.015, 4.96, 8.525], ["Ni", 0.0, 0.0, 8.525], ["Ni", 2.338, 3.307, 8.525], ["Ni", 4.676, 6.614, 8.525], ["Al", 5.846, 0.827, 6.5], ["Al", 1.169, 4.133, 6.5], ["Al", 3.507, 7.44, 6.5], ["Al", 3.507, 2.48, 6.5], ["Al", 5.846, 5.787, 6.5], ["Ni", 3.507, 0.0, 6.5], ["Ni", 5.846, 3.307, 6.5], ["Ni", 8.184, 6.614, 6.5], ["Ni", 1.169, 1.653, 6.5], ["Ni", 3.507, 4.96, 6.5], ["Ni", 1.265, 1.731, 22.565], ["Ni", 3.603, 5.038, 22.565], ["Ni", 3.603, 0.078, 22.565], ["Ni", 5.941, 3.384, 22.565], ["Ni", 8.28, 6.691, 22.565], ["Al", 3.603, 2.558, 22.565], ["Al", 5.941, 5.864, 22.565], ["Al", 5.941, 0.904, 22.565], ["Al", 1.265, 4.211, 22.565], ["Al", 3.603, 7.518, 22.565], ["Ni", 2.434, 3.384, 24.59], ["Ni", 4.772, 6.691, 24.59], ["Ni", 4.772, 1.731, 24.59], ["Ni", 7.11, 5.038, 24.59], ["Ni", 0.096, 0.078, 24.59], ["Al", 4.772, 4.211, 24.59], ["Al", 7.11, 7.518, 24.59], ["Al", 7.11, 2.558, 24.59], ["Al", 2.434, 5.864, 24.59], ["Al", 2.434, 0.904, 24.59], ["Al", 3.554, 2.431, 14.531], ["Al", 5.781, 5.988, 14.621], ["Al", 5.934, 0.672, 14.619], ["Al", 8.176, 4.141, 14.554], ["Ni", 1.16, 1.721, 14.588], ["Ni", 3.559, 4.911, 14.618], ["Ni", 3.484, 7.455, 14.529], ["Ni", 5.843, 3.226, 14.512], ["Al", 2.343, 5.867, 12.695], ["Al", 2.328, 0.759, 12.667], ["Al", 4.671, 4.129, 12.55], ["Al", 7.019, 7.439, 12.534], ["Al", 7.036, 2.483, 12.53], ["Ni", 6.969, 4.958, 12.563], ["Ni", 6.996, 0.052, 12.487], ["Ni", 2.35, 3.319, 12.571], ["Ni", 4.684, 6.561, 12.495], ["Ni", 4.72, 1.662, 12.508], ["Al", 1.176, 4.138, 10.556], ["Al", 3.511, 7.443, 10.532], ["Al", 3.501, 2.489, 10.544], ["Al", 5.847, 5.789, 10.523], ["Al", 5.852, 0.832, 10.51], ["Ni", 5.85, 3.318, 10.539], ["Ni", 8.204, 6.602, 10.551], ["Ni", 1.187, 1.639, 10.546], ["Ni", 3.49, 4.98, 10.559], ["Ni", 3.502, 0.023, 10.569], ["Ni", 0.145, 0.115, 16.622], ["Ni", 2.46, 3.286, 16.524], ["Ni", 4.483, 6.574, 16.577], ["Ni", 4.773, 1.757, 16.569], ["Al", 2.218, 5.954, 16.435], ["Al", 2.483, 0.717, 16.403], ["Al", 4.791, 4.17, 16.562], ["Al", 7.082, 2.559, 16.577], ["Ni", 8.315, 6.698, 18.602], ["Ni", 1.3, 1.719, 18.511], ["Ni", 3.511, 5.025, 18.498], ["Ni", 3.627, 0.03, 18.456], ["Ni", 5.912, 3.37, 18.582], ["Al", 3.611, 7.522, 18.589], ["Al", 3.598, 2.521, 18.549], ["Al", 5.943, 5.869, 18.429], ["Al", 5.933, 0.874, 18.532], ["Al", 1.22, 4.209, 18.488], ["Ni", 0.092, 0.071, 20.58], ["Ni", 2.422, 3.381, 20.526], ["Ni", 4.783, 6.682, 20.565], ["Ni", 4.791, 1.742, 20.558], ["Ni", 7.082, 5.041, 20.506], ["Al", 2.453, 0.893, 20.532], ["Al", 4.749, 4.221, 20.543], ["Al", 7.096, 7.521, 20.54], ["Al", 7.122, 2.55, 20.549], ["Al", 2.429, 5.853, 20.563], ["F", 7.557, 5.629, 15.635], ["F", 6.912, 7.574, 14.514]]}, "run_times": ["r²SCAN relaxation of a bulk crystal, in our DFT code (2 atoms): 9 s on 16 vCPUs (AMD EPYC).", "r²SCAN relaxation of the bulk crystals on their common plane lattice, in our DFT code (2 atoms): 16 s on 16 vCPUs (AMD EPYC).", "search for the stack's forms with the learned potentials PET-MAD-XS and PET-MAD, 4 runs (98 atoms): 1,569 to 4,298 s each on 16 vCPUs (AMD EPYC, Intel Xeon).", "r²SCAN relaxation of the stack, in our DFT code, 14 runs (96 to 106 atoms): 116 to 657 s each on 16 vCPUs (AMD EPYC, Intel Xeon).", "r²SCAN single point of a strained bulk crystal, in our DFT code (2 atoms): 15 s on 16 vCPUs (AMD EPYC).", "r²SCAN single point, in our DFT code, 5 runs (49 to 98 atoms): 775 to 5,000 s each on 16 vCPUs (AMD EPYC, Intel Xeon).", "search for the weakest cut with the learned potentials PET-MAD-XS and PET-MAD, 2 runs (98 atoms): 213 to 231 s each on 16 vCPUs (AMD EPYC).", "r²SCAN relaxation of one of the parted halves, in our DFT code, 12 runs (40 to 58 atoms): 63 to 412 s each on 16 vCPUs (AMD EPYC, Intel Xeon).", "PBEsol relaxation of a bulk crystal, in our DFT code (2 atoms): 12 s on 16 vCPUs (AMD EPYC).", "PBEsol single point, in our DFT code, 3 runs (49 to 98 atoms): 292 to 909 s each on 16 vCPUs (AMD EPYC 9755, Intel Xeon).", "RPBE relaxation of a bulk crystal, in our DFT code (2 atoms): 18 s on 16 vCPUs (AMD EPYC).", "RPBE single point, in our DFT code, 3 runs (49 to 98 atoms): 366 to 507 s each on 16 vCPUs (AMD EPYC, Intel Xeon).", "r²SCAN transmission in our DFT code, 3 runs (198 atoms): 100 to 130 s each on one H100.", "PBEsol transmission in our DFT code (198 atoms): 66 s on one H100.", "LAK transmission in our DFT code (198 atoms): 125 s on one H100."]}